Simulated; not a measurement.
{"formula": "La2Pt4SnSi3", "space_group": "P-4m2", "property": "optical response and colour of a metal", "method": {"name": "r²SCAN", "program": "dft", "known_error": "In our tests on 21 metals, its reflectance near 633 nm missed the measured one by 4 percentage points in the median, but by 19 to 28 in copper, TiN and AuAl₂, and in an earlier test by 38 in VN."}, "notes": ["The spectrum is that of independent particles, without local fields or spin–orbit coupling. The free electrons' damping isn't calculated, but taken as 0.1 eV. The transitions between bands are smeared by 0.1 eV, and their lifetimes, which would smooth peaks and dips, are left out.", "A reflectance is a flat surface's at normal incidence, and the colour is that of its mirror reflection in daylight. They and ε are means over polarisations. The film is free-standing and has that mean ε, and the sunlight is AM1.5G. The sphere is far smaller than the wavelength, and a value for a range is a mean over photon energy. The dip is the lowest clear local minimum from 390 to 750 nm, and its place is only rough.", "r²SCAN misplaces the f levels of La, so the transitions from or to them are unreliable.", "The lowest plasmon is taken as the first energy at which ε₁ rises through zero with an ε₂ under 2, or under 5 if that zero is sharp. The strongest peak of energy loss can lie far higher. Over 8 eV ε₁ often grazes zero, so the plasmon can be many eV wide, and another zero could have counted. Its energy hasn't been tested against measurement."], "values": {"unscreened_plasma_energy_of_free_electrons_eV": 4.57, "least_unscreened_plasma_energy_over_polarisations_eV": 2.75, "polarisation_of_plasmon_and_onset": "across c", "lowest_plasmon_eV": 15.55, "interband_onset_eV": null, "reflectance_percent": {"450 nm": 45, "550 nm": 43, "633 nm": 49, "650 nm": 50}, "permittivity_at_633_nm": {"ε1": -1.2, "ε2": 13}, "dip_in_reflectance": {"wavelength_nm": 540, "reflectance_percent": 43}, "interband_ε2": {"0.5 eV": 49, "0.75 eV": 38, "1 eV": 26, "1.25 eV": 21, "1.5 eV": 19, "2 eV": 12, "3 eV": 7.9, "5 eV": 8.1}, "plasmonic_quality_−ε1/ε2_at_633_nm": 0.1, "colour_CIELAB": {"L*": 73, "a*": 3, "b*": 0, "C*": 3}, "sunlight_absorbed_by_an_opaque_piece_percent": 43, "daylight_through_a_10_nm_film_percent": 35, "width_of_hyperbolic_range_eV": 0.0, "absorption_of_a_small_sphere_in_water_um2_per_um3": {"400 to 700 nm": 22, "700 to 1350 nm": 7.1}, "mean_interband_ε2_from_800_to_2500_nm": 29}, "structure": {"cell": {"a": 4.366, "c": 10.152}, "sites": [["La", "2g", 0, 0.5, 0.2441], ["Pt", "1a", 0, 0, 0], ["Pt", "1b", 0.5, 0.5, 0], ["Pt", "2g", 0, 0.5, 0.6402], ["Sn", "1c", 0.5, 0.5, 0.5], ["Si", "1d", 0, 0, 0.5], ["Si", "2g", 0, 0.5, 0.8786]], "relaxed_in": "r²SCAN", "starting_structure": "a calculated one from the Alexandria database"}, "ground_state": {"method": "r²SCAN", "program": "dft", "energy_above_hull_meV_per_atom": 49, "magnetic_order": "none"}, "notes_on_the_results": {"notes": ["The free electrons' plasma energy is 4.57 eV (5.2 across c and 2.8 along c). The plasmon is given for light polarised across c, where the crystal conducts best. That polarisation's ε₁ first rises through zero at 1.83 eV, but with an ε₂ of 14 that is too damped to count as a plasmon. The lowest zero that is sharp, or has little loss, is the plasmon at 15.55 eV.", "Up to 8 eV, the mean ε₂ of the transitions between bands has a local peak of 9.8 at 4.5 eV. For light polarised across c, the ε₂ of the transitions between bands is already over 1 at 0.3 eV, the lowest energy that is looked at, so no onset is given. A clear window, in which it stays under 1 just above the plasmon, is looked for only where the plasmon lies under 5 eV.", "Between 0.5 and 5 eV, a small sphere of it in water absorbs with its most prominent peak at 3.01 eV, where its cross-section for each volume is 31 μm² per μm³ and ε is −0.32 + 7.7i for the polarisation that absorbs most. By 5 eV that cross-section has risen further, to 49. The sphere's plasmon needs ε₁ near −3.5 and a small ε₂.", "From 5.53 eV to 6.69 eV, ε₁ is negative for one polarisation and positive for another, and that is the widest of several such stretches. But to count as hyperbolic it has to be larger in size than ε₂ in both, and no such range is 0.05 eV wide. Within that stretch it comes nearest at 6.17 eV, where ε is 2.4 + 8.3i across c and −2.3 + 7.9i along c."]}, "run_times": {"this_property": ["r²SCAN single point with independent-particle optics (10 atoms, 294 k-points, 147-point k-mesh for the optics, 164 bands, k·p interpolation between the k-points): 91 s on 4 vCPUs (AMD EPYC)."]}}